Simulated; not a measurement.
{"formula": "MgHfTa", "space_group": "Cmme", "property": "optical response and colour of a metal", "method": {"name": "r²SCAN", "program": "dft", "known_error": "In our tests on 21 metals, its reflectance near 633 nm missed the measured one by 4 percentage points in the median, but by 19 to 28 in copper, TiN and AuAl₂, and in an earlier test by 38 in VN."}, "notes": ["The spectrum is that of independent particles, without local fields or spin–orbit coupling. The free electrons' damping isn't calculated, but taken as 0.1 eV. The transitions between bands are smeared by 0.1 eV, and their lifetimes, which would smooth peaks and dips, are left out.", "A reflectance is a flat surface's at normal incidence, and the colour is that of its mirror reflection in daylight. They and ε are means over polarisations. The film is free-standing and has that mean ε, and the sunlight is AM1.5G. The sphere is far smaller than the wavelength, and a value for a range is a mean over photon energy.", "The lowest plasmon is taken as the first energy at which ε₁ rises through zero with an ε₂ under 2, or under 5 if that zero is sharp. The strongest peak of energy loss can lie far higher. Over 8 eV ε₁ often grazes zero, so the plasmon can be many eV wide, and another zero could have counted. Its energy hasn't been tested against measurement."], "structure": {"cell": {"a": 3.49, "b": 4.836, "c": 14.598}, "sites": [["Mg", "4g", 0, 0.25, 0.0877], ["Hf", "4g", 0, 0.25, 0.7324], ["Ta", "4g", 0, 0.25, 0.4253]], "relaxed_in": "r²SCAN", "starting_structure": "a calculated one from the Alexandria database"}, "values": {"unscreened_plasma_energy_of_free_electrons_eV": 4.46, "least_unscreened_plasma_energy_over_polarisations_eV": 2.5, "polarisation_of_plasmon_and_onset": "along a", "lowest_plasmon_eV": 18.24, "interband_onset_eV": null, "reflectance_percent": {"450 nm": 56, "550 nm": 61, "633 nm": 62, "650 nm": 62}, "permittivity_at_633_nm": {"ε1": -7.8, "ε2": 22}, "interband_ε2": {"0.5 eV": 104, "0.75 eV": 64, "1 eV": 46, "1.25 eV": 31, "1.5 eV": 22, "2 eV": 21, "3 eV": 13, "5 eV": 8.2}, "plasmonic_quality_−ε1/ε2_at_633_nm": 0.35, "colour_CIELAB": {"L*": 82, "a*": 1, "b*": 4, "C*": 4}, "sunlight_absorbed_by_an_opaque_piece_percent": 34, "daylight_through_a_10_nm_film_percent": 24, "width_of_hyperbolic_range_eV": 0.0, "absorption_of_a_small_sphere_in_water_um2_per_um3": {"400 to 700 nm": 16, "700 to 1350 nm": 4.6}, "mean_interband_ε2_from_800_to_2500_nm": 49}, "ground_state": {"method": "r²SCAN", "program": "dft", "energy_above_hull_meV_per_atom": 93, "magnetic_order": "none"}, "notes_on_the_results": {"notes": ["The free electrons' plasma energy is 4.46 eV (5.5 along a, 4.8 along b and 2.5 along c). The plasmon is given for light polarised along a, where the crystal conducts best. With the transitions between bands, the lowest plasmon lies at 18.24 eV, where that polarisation's ε₁ rises through zero and ε₂, with the free electrons' part, is 0.29.", "For light polarised along a, the ε₂ of the transitions between bands is already over 1 at 0.3 eV, the lowest energy that is looked at, so no onset is given. A clear window, in which it stays under 1 just above the plasmon, is looked for only where the plasmon lies under 5 eV.", "At 633 nm, by axis, ε is −1.9 + 18i along a, −11 + 19i along b and −11 + 30i along c. Depending on the polarisation, it reflects 54% along a, 66% along b and 67% along c, a contrast of 13 points.", "The absorption of a small sphere of it in water has no strong, clear peak between 0.5 and 5 eV, but rises to 62 μm² per μm³ by 5 eV. The sphere's plasmon needs ε₁ near −3.5 and a small ε₂.", "From 0.3 eV, the lowest energy that is looked at, to 0.76 eV, ε₁ is negative for one polarisation and positive for another. But to count as hyperbolic it has to be larger in size than ε₂ in both, and no such range is 0.05 eV wide. Within that stretch it comes nearest at 0.35 eV, where ε is −213 + 202i along a, −169 + 223i along b and 43 + 137i along c."]}, "run_times": {"this_property": ["r²SCAN single point with independent-particle optics (6 atoms, 567 k-points, 108 bands, k·p interpolation between the k-points): 2.3 min on 4 vCPUs (Intel Xeon)."]}}